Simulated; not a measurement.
{"formula": "Ca2Rh2In", "space_group": "Immm", "property": "orbital make-up of the electronic states", "method": {"name": "r²SCAN, with Löwdin's projections of the states", "program": "our DFT code", "known_error": "In our tests on 61 crystals, our DFT code and VASP agreed within 0.05 eV on a centre and 1 point on a share nine times in ten, but another choice of orbitals often changes a share by 10 to 60% of itself, and typically moves a centre by 0.1 eV, or by 0.3 for an early metal's d and 0.7 for a metal's p."}, "notes": ["Our DFT code projects the states on free atoms' orbitals, made orthogonal by Löwdin's method, and our own script averages over energy, so counts and shares are approximate.", "A shell's centre is the mean energy of the middle 80% of its filled states, over all its element's atoms, and its marks are the means around their 10% and 90% points. Its count includes its share of the bonds, so a formally empty shell has one too.", "Energies are from the Fermi level, and states are counted down to −12 eV, or −17 for In 5s and In 5p. A shell may have gaps between its marks, so its centre is a mean and needn't be a level. Weight in a distant band can pull a mark far out, and the centre too.", "Densities of states are of both spins, and are converged to about 5%, except beside narrow peaks and in dips. Those at the Fermi level are averaged over about 0.1 eV, so beside a steep edge they take in its tail.", "The rest of the states lies in shells that aren't named, such as most elements' outer s, or in no orbital, as between the atoms. Most metals' empty p shells aren't projected on, so their neighbours' counts and shares take in part of that weight.", "The empty d shell of Ca is projected on for the shares, and not for the counts.", "The d shell of Ca is wide enough to take in part of the neighbours' states, so its weight at the Fermi level can be too high.", "These states are calculated without spin–orbit coupling, which would split In 5p."], "structure": {"cell": {"a": 4.248, "b": 5.875, "c": 8.786}, "sites": [["Ca", "4i", 0, 0, 0.296], ["Rh", "4g", 0, 0.2809, 0], ["In", "2b", 0, 0.5, 0.5]], "relaxed_in": "r²SCAN", "starting_structure": "a calculated one from the Open Quantum Materials Database"}, "values": {"filled_shells": {"Rh 4d": {"electrons_per_atom": 8.7, "centre_eV": -1.95, "lower_mark_eV": -3.1, "upper_mark_eV": -0.8}, "In 5s": {"electrons_per_atom": 1.4, "centre_eV": -5.89, "lower_mark_eV": -6.8, "upper_mark_eV": -1.7}, "In 5p": {"electrons_per_atom": 2.3, "centre_eV": -2.58, "lower_mark_eV": -3.8, "upper_mark_eV": -0.9}}, "states_at_the_fermi_level_per_eV_per_atom": 0.34, "mean_states_per_eV_per_atom_in_ranges_from_the_fermi_level": {"−1.5 to 0 eV": 0.96, "−0.3 to 0 eV": 0.36, "0 to 0.3 eV": 0.42, "0 to 1.5 eV": 0.5}, "shares_at_the_fermi_level_percent": {"Rh 4d": 39, "Ca 3d": 19, "In 5p": 17, "In 5s": 3, "the rest": 22}, "states_at_the_fermi_level_per_eV_per_atom_of_its_element": {"Ca 3d": 0.16, "Rh 4d": 0.33, "In 5s": 0.051, "In 5p": 0.29}}, "ground_state": {"method": "r²SCAN", "program": "our DFT code", "energy_above_hull_meV_per_atom": 0, "magnetic_order": "none"}, "notes_on_the_results": {"notes": ["Within 1.5 eV of the Fermi level the density of states, per eV and atom and averaged over about 0.1 eV, is highest (2.02) at −1.35 eV. It stays above half of that from −2.08 to −1.12 eV, which reaches beyond those 1.5 eV. Within 1.5 eV of the Fermi level it is lowest (0.33) at −0.05 eV."]}, "run_times": {"this_property": ["Our DFT code, r²SCAN single point with density of states, 2 runs (5 atoms, 10×10×10 k-mesh, 19×19×19 k-mesh for the density of states): 27 s each on 16 vCPUs (AMD EPYC).", "Of these, the runs added for the analysis of the shells (methods run: r²SCAN) used 7.2 vCPU-minutes.", "Of these, the runs added for the analysis of the Fermi level (methods run: r²SCAN) used 7.2 vCPU-minutes.", "A calculation may also rest on runs that weren't added for it."]}}